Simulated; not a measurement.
{"formula": "La2MgZnTe5", "space_group": "Cmc2_1", "property": "point defect", "of": {"defect": "Al on Mg's site"}, "method": {"name": "r²SCAN+rVV10 supercell at one k-point, searched from several starting structures in PBEsol, corrected for its size, and set against HSE06's band edges", "program": "VASP 6.6.1, with our DFT code for the band edges and the permittivity, and pydefect 0.10.1 for the correction"}, "notes": ["Charges from +1 to −1 were calculated, in a supercell of 54 atoms whose images lie 11.5 Å apart. There, at one mean-value k-point, away from Γ, VASP relaxed eleven defect structures with PBEsol, and then, with r²SCAN+rVV10, the best at each charge that the defect held. A relaxation stops, often at its first step in the second functional, once it is predicted to gain under 4 meV more in the first or 8 meV in the second, and that gain is counted. One that runs out of steps may have up to 50 meV left. The size correction (after Kumagai and Oba) uses a static permittivity of 19 to 20 by axis.", "The remaining notes are on the crystal's structure and ground state.", "Without spin–orbit coupling, a narrow gap in r²SCAN+rVV10 of a compound of Sb, Te, Hg or Tl can be too wide as well as too narrow.", "With spin–orbit coupling a gap in r²SCAN+rVV10 is usually too narrow, so it needn't be nearer the real one than the gap without."], "caution": "Some of these results are doubtful; see the notes after them.", "values": {"host_band_gap_eV": 1.37, "stable_charges": [1, 0], "further_charges_may_be_stable": true, "transition_levels": [{"charges": "+1/0", "above_valence_band_eV": 1.27, "below_conduction_band_eV": 0.1, "kind": "probably a shallow donor"}], "formation_energy_with_fermi_level_at_valence_band_top_eV": {"+1": -0.26, "0": 1.02}, "formation_energy_with_fermi_level_in_mid_gap_eV": 0.43, "growth_for_these_energies": {"favours_the_defect": "most", "chemical_potentials_from_elements_at_0_K_eV": {"Al": 0.0, "Mg": -1.06}, "in_equilibrium_with": ["the phases into which the crystal would decompose, in its place", "elemental Al", "solid La₂Te₃ (structure by analogy)", "solid MgTe from the Materials Project", "solid La₃MgAlTe₇ (structure by analogy)"]}, "unpaired_electrons": {"+1": 0, "0": 1}}, "structure": {"cell": {"a": 4.366, "b": 19.011, "c": 12.95}, "sites": [["La", "4a", 0, 0.1132, 0], ["La", "4a", 0, 0.1307, 0.3839], ["Mg", "4a", 0, 0.2025, 0.6738], ["Zn", "4a", 0, 0.4367, 0.2318], ["Te", "4a", 0, 0.0468, 0.6246], ["Te", "4a", 0, 0.2861, 0.0231], ["Te", "4a", 0, 0.3103, 0.3335], ["Te", "4a", 0, 0.3544, 0.688], ["Te", "4a", 0, 0.4977, 0.9078]], "relaxed_in": "r²SCAN+rVV10", "starting_structure": "a calculated one from the Alexandria database"}, "ground_state": {"method": "r²SCAN+rVV10", "program": "our DFT code", "energy_above_hull_meV_per_atom": 21, "magnetic_order": "none"}, "notes_on_the_results": {"notes": ["Aligned by the mean electrostatic potential, HSE06's valence-band top lies 0.24 eV below r²SCAN+rVV10's, and its conduction-band bottom 0.07 eV above r²SCAN+rVV10's, whose gap is 1.06 eV with the supercell's settings. These values leave out spin–orbit coupling, which narrows the ground state's gap by 0.20 eV. Unless it is said below, a deep level stays put while those edges move, so its depth changes by that edge's shift.", "At a charge of 0 the electron has a wide orbital made of the band's own states, so that electron's energy is counted from the conduction-band bottom, and moves with it from r²SCAN to HSE06.", "At a charge of +1, it has 6 Te at 2.75 to 2.94 Å and 2 Zn at 3.56 Å, where Mg had 6 Te at 2.89 to 3.03 Å and 2 Zn at 3.51 Å. At a charge of 0, with one unpaired electron and 37% of the atoms' spin on one Al, it has 6 Te at 2.83 to 3.03 Å and 2 Zn at 3.55 Å, where Mg had 6 Te at 2.89 to 3.03 Å and 2 Zn at 3.51 Å.", "These energies put the crystal 21 meV per atom above its competing phases of other formulas, which is within the functional's error, so it is taken as level with them, which narrows the chemical potentials' range or fixes them.", "Much of the conduction-band bottom lies on La, whose 4f levels r²SCAN+rVV10 misplaces, so the defect's levels are less sure than usual. At a charge of −1 the extra electrons spread widely from each of the search's usual starting structures that settled in PBEsol, whose conduction band lies too low. So four distorted starting structures were relaxed again at a k-point where that band lies 0.11 eV higher. None gave a settled structure with those electrons localised in the gap. A DX centre isn't ruled out.", "With the Fermi level at the valence-band top, the formation energy is 2.63 eV at a charge of −1. By these runs that charge is never stable, and in a larger cell the defect may not keep it.", "With the Fermi level less than 0.26 eV above the valence-band top its energy is below zero, so it would form until it had pushed the Fermi level back.", "The level (+1/0) is probably shallow, since nearly all of its depth is the correction for the cell's size. Only the nearest neighbours are listed, so longer bonds may be left out."], "on_the_method": {"known_error": "Twenty donors' levels were 0.15 eV from measured ones on average, but the seven deeper than 0.1 eV were 0.4 off and the worst 1.4; formation energies were 0.5 eV off for Schottky and Frenkel pairs, nearly all in halides, and a like calculation of neutral oxygen vacancies was 0.8 eV off."}}, "run_times": {"this_property": ["Our DFT code, r²SCAN single point, 2 runs (18 atoms): 21 s (20 k-points) and 51 s (80 k-points) on 4 vCPUs (AMD EPYC).", "Our DFT code, r²SCAN single point with band energies (18 atoms, 20 k-points, bands at 48 k-points): 22 s on 16 vCPUs (AMD EPYC).", "Our DFT code, r²SCAN single point with band energies, 2 runs (18 atoms): 28 s (60 k-points, bands at 4 k-points) and 34 s (20 k-points, bands at 16 k-points) on 4 vCPUs (AMD EPYC).", "Our DFT code, HSE06 single point with band energies (18 atoms, 48 k-points, bands at 1 k-point): 13 min on 32 vCPUs (AMD EPYC).", "Our DFT code, r²SCAN DFPT Γ-point phonons, permittivity and Born charges with their ground state (18 atoms, 81 k-points, further k-points of its own for the field's response): 5.0 min on 16 vCPUs (AMD EPYC).", "pydefect, finite-size charge corrections, 10 runs: 2 to 3 s each on 4 vCPUs (Intel Xeon), summing to 22 s.", "Its runs, timed or not, include those on the perfect crystal, and any on an element, but not those behind its hull of competing phases."]}}